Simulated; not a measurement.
{"formula": "NaZn2(SO3)2(OH)·H2O", "space_group": "P-1", "property": "effective masses", "method": {"name": "r²SCAN+rVV10 without spin–orbit coupling or phonons, as the bare bands' conductivity masses, averaged over each edge's carriers at 300 K", "program": "The DFT code and BoltzTraP2 26.3.1"}, "notes": ["A carrier's mass is the harmonic mean over directions.", "The distance to the next band is the least at one k-point, among the states within 0.1 eV of the edge.", "Coordinates of k are in the reciprocal axes of the conventional cell.", "The remaining notes are on the crystal's structure and ground state.", "The gap in r²SCAN+rVV10 is typically 20 to 30% too narrow, by our tests."], "caution": "Some of these results are doubtful; see the notes after them.", "values": {"electron_mass_mₑ": 3.3, "electron_masses_by_direction_mₑ": {"at 17° from b": 2.3, "at 29° from [10−1]": 3.8, "at 12° from [101]": 4.9}, "electron_mass_within_layers_mₑ": 4.0, "electron_density_of_states_mass_mₑ": 6.1, "effective_density_of_conduction_states_at_300_K_per_cm3": 3.7e+20, "conduction_bottom_at": "near k = (0.07, −0.35, 0.42)", "distance_to_the_next_conduction_band_eV": 0.01, "hole_mass_mₑ": 4.2, "hole_masses_by_direction_mₑ": {"at 5° from [111]": 1.8, "at 21° from [1−10]": 7.0, "at 17° from [11−1]": 40}, "hole_mass_within_layers_mₑ": 5.8, "hole_density_of_states_mass_mₑ": 6.1, "effective_density_of_valence_states_at_300_K_per_cm3": 3.8e+20, "valence_top_at": "zone-boundary point k = (0, 0.5, −0.5)", "distance_to_the_next_valence_band_eV": 0.16}, "structure": {"cell": {"a": 6.27, "b": 7.7, "c": 8.806, "alpha": 101.13, "beta": 109.45, "gamma": 111.83}, "sites": [["Na", "2i", 0.0752, 0.1803, 0.4154], ["Zn", "1a", 0, 0, 0], ["Zn", "1d", 0.5, 0, 0], ["Zn", "2i", 0.3171, 0.8287, 0.3053], ["H", "2i", 0.0476, 0.5517, 0.7649], ["H", "2i", 0.1147, 0.7159, 0.9928], ["H", "2i", 0.203, 0.4495, 0.2299], ["S", "2i", 0.2545, 0.2596, 0.8029], ["S", "2i", 0.432, 0.6923, 0.647], ["O", "2i", 0.0152, 0.8326, 0.3481], ["O", "2i", 0.0902, 0.5116, 0.203], ["O", "2i", 0.2137, 0.8565, 0.0695], ["O", "2i", 0.2304, 0.0819, 0.8696], ["O", "2i", 0.2923, 0.2587, 0.2364], ["O", "2i", 0.3148, 0.7393, 0.7667], ["O", "2i", 0.4148, 0.2602, 0.7065], ["O", "2i", 0.4709, 0.8584, 0.5692]], "relaxed_in": "r²SCAN+rVV10", "starting_structure": "a calculated one from the Materials Project"}, "ground_state": {"method": "r²SCAN+rVV10", "program": "dft", "energy_above_hull_meV_per_atom": 88, "magnetic_order": "none"}, "notes_on_the_results": {"on_the_method": {"known_error": "We have no test on bands as narrow as its electrons' and holes', whose masses depend strongly on the functional, and whose real carriers often hop as small polarons."}}, "run_times": {"this_property": ["r²SCAN+rVV10 single point with band energies, 6 runs (32 atoms, 36 k-points): from 9 s (bands at 1 k-point) to 48 s (bands at 320 k-points) on 16 vCPUs (AMD EPYC), summing to 2.6 min.", "BoltzTraP2, band interpolation and Boltzmann transport (32 atoms, 7 bands, 548 irreducible k-points): 9 s on 4 vCPUs (Intel Xeon).", "Together these used 43 vCPU-minutes."]}}